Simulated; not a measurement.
{"formula": "CdCON2H4Cl2", "space_group": "P-1", "property": "point defect", "of": {"defect": "In on Cd's site"}, "method": {"name": "DD-RSH-CAM supercell at one k-point, with the atoms held where r²SCAN+rVV10 left them after a search in PBEsol, and corrected for its size", "program": "VASP 6.6.1, with our DFT code for the band gap and the permittivities, and pydefect 0.10.1 for the correction", "known_error": "Seventeen donors' levels were 0.19 eV from measured ones on average, but the six deeper than 0.1 eV were 0.4 off and the worst 1.7."}, "notes": ["Charges from +1 to −1 were calculated, in a supercell of 88 atoms whose images lie 10.4 Å apart. There, at one mean-value k-point, away from Γ, VASP relaxed eleven defect structures with PBEsol, and then, with r²SCAN+rVV10, the best at each charge that the defect held. A relaxation stops, often at its first step in the second functional, once it is predicted to gain under 4 meV more in the first or 8 meV in the second, and that gain is counted. One that runs out of steps may have up to 50 meV left. The size correction (after Kumagai and Oba) uses a static permittivity of 4.6 to 6.9 by axis.", "Only the nearest neighbours are listed, so longer bonds may be left out.", "In our tests on nine oxides of Zn, Cd or main-group metals, DD-RSH-CAM's gap was always wider than the measured one, by 0.7 eV on average. So this gap may be too wide, and levels may lie nearer one edge or both than is given.", "The remaining notes are on the crystal's structure and ground state.", "The gap in r²SCAN+rVV10 is typically 20 to 30% too narrow, by our tests."], "structure": {"cell": {"a": 3.739, "b": 8.072, "c": 9.648, "alpha": 76.63, "beta": 85.81, "gamma": 83.45}, "sites": [["Cd", "2i", 0.2633, 0.3823, 0.1828], ["C", "2i", 0.3221, 0.9713, 0.3135], ["O", "2i", 0.2145, 0.1228, 0.3245], ["N", "2i", 0.2288, 0.8386, 0.4151], ["N", "2i", 0.4802, 0.0613, 0.8011], ["H", "2i", 0.0828, 0.8579, 0.5041], ["H", "2i", 0.3343, 0.7182, 0.4134], ["H", "2i", 0.3727, 0.182, 0.801], ["H", "2i", 0.3698, 0.964, 0.8697], ["Cl", "2i", 0.19, 0.695, 0.9894], ["Cl", "2i", 0.2933, 0.5015, 0.6816]], "relaxed_in": "r²SCAN+rVV10", "starting_structure": "a measured one from the Crystallography Open Database"}, "values": {"host_band_gap_eV": 7.36, "stable_charges": [1, -1], "transition_levels": [{"charges": "+1/-1", "above_valence_band_eV": 4.95, "below_conduction_band_eV": 2.41}]}, "ground_state": {"method": "r²SCAN+rVV10", "program": "our DFT code", "energy_above_hull_meV_per_atom": 11, "magnetic_order": "none"}, "notes_on_the_results": {"notes": ["VASP then ran DD-RSH-CAM on three of the defect's structures and on the perfect cell, with the atoms held. Those are the states that were stable in r²SCAN or might become so, and the hybrid hasn't tested any other charge. The valence-band top is the perfect cell's highest level, moved by r²SCAN's step from its k-point to the true top, and the gap of 7.4 eV is DD-RSH-CAM's by our DFT code. DD-RSH-CAM's share of exact exchange falls from 100% at short range to 35% at long range, which is the inverse of the crystal's electronic permittivity, and is half way between at 0.4 Å.", "As the Fermi level rises through the gap, the defect's charge goes from +1 to −1. (+1/−1) lies 4.95 eV above the valence-band top and 2.41 eV below the conduction-band bottom. It takes more than one electron at once (negative U), and there the charge 0 lies 0.13 eV higher.", "Counting from the valence-band top, the study from r²SCAN+rVV10's energies, in HSE06's gap of 5.3 eV, has (+1/−1) at 3.44 eV. That puts (+1/−1) 1.82 eV below HSE06's conduction-band bottom.", "At a charge of +1, it has 1 O at 2.16 Å and 5 Cl at 2.48 to 2.63 Å, where Cd had 1 O at 2.24 Å and 5 Cl at 2.57 to 2.77 Å. At a charge of −1, it has 1 O at 2.42 Å, 5 Cl at 2.79 to 3.30 Å and 1 H at 2.94 Å, where Cd had 1 O at 2.24 Å, 5 Cl at 2.57 to 2.77 Å and 1 H at 3.10 Å, and lies 0.5 Å off the site, and one Cl atom has moved 0.8 Å away from the defect's site."]}, "run_times": {"this_property": ["Our DFT code, r²SCAN DFPT permittivity and Born charges with their ground state (22 atoms, 36 k-points, further k-points of its own for the field's response): 31 s on 16 vCPUs (AMD EPYC).", "Our DFT code, RPA@r²SCAN dielectric matrix at one q-point with its ground state (22 atoms, 3 k-points, 1,173 empty bands, 150 eV screening cutoff): 42 s on 16 vCPUs (Intel Xeon).", "Our DFT code, DD-RSH-CAM single point (22 atoms, 20 k-points): 80 s on 16 vCPUs (Intel Xeon).", "Our DFT code, DD-RSH-CAM's screened stand-in single point with band energies (22 atoms, 20 k-points, bands at 2 k-points): 98 s on 16 vCPUs (AMD EPYC).", "Our DFT code, r²SCAN single point (22 atoms, 36 k-points): 17 s on 4 vCPUs (AMD EPYC).", "Our DFT code, r²SCAN single point (22 atoms, 144 k-points): 12 s on 16 vCPUs (AMD EPYC).", "Our DFT code, r²SCAN single point with band energies, 2 runs (22 atoms, 36 k-points): 7 s (bands at 29 k-points) and 14 s (bands at 131 k-points) on 16 vCPUs (AMD EPYC).", "Our DFT code, HSE06 single point with band energies (22 atoms, 20 k-points, bands at 2 k-points): 46 s on 16 vCPUs (AMD EPYC).", "Our DFT code, r²SCAN single point with band energies (22 atoms, 96 k-points, bands at 4 k-points): 9 s on 16 vCPUs (AMD EPYC).", "Our DFT code, r²SCAN DFPT Γ-point phonons, permittivity and Born charges with their ground state (22 atoms, 36 k-points, further k-points of its own for the field's response): 41 s on 16 vCPUs (AMD EPYC).", "pydefect, finite-size charge corrections, 12 runs: 2 to 3 s each on 4 vCPUs, summing to 28 s.", "Its runs, timed or not, include those on the perfect crystal, and the semilocal search for the defect's structures."]}}